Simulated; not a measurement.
{"formula": "Na5I4Cl", "space_group": "I4/mmm", "property": "Bader charges", "method": {"name": "r²SCAN+rVV10, with Bader's analysis of the density", "program": "our DFT code", "known_error": "In our tests on over 100 crystals, our DFT code's and VASP's mean charges of an element differed by 0.01 e in the median, and by about 0.3 e at most, in perchlorates, where our DFT code's match a calculation with all the electrons."}, "notes": ["A Bader charge is not an oxidation state: in a salt it's usually smaller, and in an alloy it also counts how the atoms share the space.", "Our own script averages the atoms' charges, and gives any maximum of the density on a bond between two like atoms of a non-metal or metalloid to those atoms.", "The values leave out spin–orbit coupling.", "The remaining notes are on the crystal's structure and ground state.", "The gap of a halide in r²SCAN+rVV10 is typically 25 to 35% too narrow, by our tests.", "With spin–orbit coupling a gap in r²SCAN+rVV10 is usually too narrow, so it needn't be nearer the real one than the gap without."], "structure": {"cell": {"a": 4.446, "c": 31.174}, "sites": [["Na", "2a", 0, 0, 0], ["Na", "4e", 0, 0, 0.2005], ["Na", "4e", 0, 0, 0.4102], ["I", "4e", 0, 0, 0.0971], ["I", "4e", 0, 0, 0.3029], ["Cl", "2b", 0, 0, 0.5]], "relaxed_in": "r²SCAN+rVV10", "starting_structure": "a calculated one from the Alexandria database"}, "values": {"mean_charges_e": {"Na": 0.87, "I": -0.86, "Cl": -0.91}, "mean_basin_volumes_Å3": {"Na": 10.1, "I": 53.9, "Cl": 42.0}}, "ground_state": {"method": "r²SCAN+rVV10", "program": "our DFT code", "energy_above_hull_meV_per_atom": 29, "magnetic_order": "none"}, "run_times": {"this_property": ["Our DFT code, r²SCAN+rVV10 single point with Bader charges (10 atoms, 144 k-points): 24 s on 4 vCPUs (AMD EPYC)."]}}